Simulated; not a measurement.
{"formula": "TaO(PO4)", "space_group": "Pnma", "property": "point defect", "of": {"defect": "O vacancy", "site": ["O", "4a", 0, 0, 0]}, "method": {"name": "DD-RSH-CAM supercell at one k-point, with the atoms held where r²SCAN left them after a search in PBEsol, and corrected for its size", "program": "VASP 6.6.1, with our DFT code for the band gap and the permittivities, and pydefect 0.10.1 for the correction", "known_error": "Seven anion vacancies' levels were 0.2 eV from measured ones on average."}, "notes": ["The remaining notes are on the crystal's structure and ground state.", "In a wide-gap oxide of Ti, V, Nb, Ta, Mo or W, the gap in r²SCAN is typically 0 to 15% below the measured edge of absorption, by our tests."], "caution": "Some of these results are doubtful; see the notes after them.", "values": {"host_band_gap_eV": 6.57, "stable_charges": [2, 1, 0], "further_charges_may_be_stable": true, "transition_levels": [{"charges": "+2/+1", "above_valence_band_eV": 5.25, "below_conduction_band_eV": 1.33}, {"charges": "+1/0", "above_valence_band_eV": 5.51, "below_conduction_band_eV": 1.06}]}, "structure": {"cell": {"a": 11.329, "b": 5.366, "c": 6.721}, "sites": [["Ta", "4c", 0.0625, 0.25, 0.1684], ["P", "4c", 0.346, 0.25, 0.9724], ["O", "4a", 0, 0, 0], ["O", "4c", 0.215, 0.25, 0.0295], ["O", "4c", 0.4186, 0.25, 0.1647], ["O", "8d", 0.1278, 0.5155, 0.3533]], "relaxed_in": "r²SCAN", "starting_structure": "a calculated one from the Materials Project"}, "ground_state": {"method": "r²SCAN", "program": "our DFT code", "energy_above_hull_meV_per_atom": 0, "magnetic_order": "none"}, "notes_on_the_results": {"notes": ["By its imaginary polar vibration the perfect crystal would distort at 0 K, and these numbers are for the undistorted form.", "Charges from +2 to 0 were calculated, in a supercell of 112 atoms whose images lie 12.7 Å apart. There, at one mean-value k-point, away from Γ, VASP relaxed eight defect structures with PBEsol, and then, with r²SCAN, the best at each charge that the defect held. A relaxation stops, often at its first step in the second functional, once it is predicted to gain under 4 meV more in the first or 8 meV in the second, and that gain is counted. One that runs out of steps may have up to 50 meV left. The size correction (after Kumagai and Oba) uses a static permittivity taken as 11 to 22 by axis. In our DFT code's perturbation theory with r²SCAN a polar vibration is imaginary, at 27i cm⁻¹, so the crystal has no static permittivity of its own, and that vibration is taken as real and very soft. Of three sites it is on the one that is lowest at a charge of +2, by 1.25 and 1.46 eV in PBEsol. Its other charges were started only there, and on another site its levels may differ. Of the eight sites that O has, only three were calculated.", "VASP then ran DD-RSH-CAM on four of the defect's structures and on the perfect cell, with the atoms held. Those are the states that were stable in r²SCAN or might become so, and the hybrid hasn't tested any other charge. The valence-band top is the perfect cell's highest level, moved by r²SCAN's step from its k-point to the true top, and the gap of 6.6 eV is DD-RSH-CAM's by our DFT code. These values leave out spin–orbit coupling, which narrows the ground state's gap by 0.06 eV. DD-RSH-CAM's share of exact exchange falls from 100% at short range to 29% at long range, which is the inverse of the crystal's electronic permittivity, and is half way between at 0.4 Å. Where a band edge is made of d levels whose shell isn't full, DD-RSH-CAM's gap can be far too wide: by 1 to 3 eV in the monoxides from MnO to NiO (Liu et al., 2020, J. Phys.: Condens. Matter 32, 015502). In our tests it is 0.7 eV too wide in TiO₂, whose shell is empty, and in LiCoO₂, whose cobalt has no moment, it is 6.5 eV where HSE06 gives 4.2.", "As the Fermi level rises through the gap, the defect's charge goes from +2 to +1, then 0. (+2/+1) lies 5.25 eV above the valence-band top and 1.33 eV below the conduction-band bottom. (+1/0) lies 5.51 eV above the valence-band top and 1.06 eV below the conduction-band bottom. No negative state was found to be stable in the gap.", "Counting from the valence-band top, the study from r²SCAN's energies, in HSE06's gap of 4.6 eV, has (+2/+1) at 3.54 eV; (+1/0) unsettled at 4.07 eV. That puts (+2/+1) 1.02 eV below HSE06's conduction-band bottom. That study's energy at a charge of +1 isn't plain r²SCAN's, whose self-interaction tends to spread a carrier. The trapped electron's energy is taken from its orbital, as calculated in the same structure without that carrier.", "At a charge of +2, its 2 nearest Ta (at first 1.89 Å away) move about 0.35 Å outwards. At a charge of +1, with one unpaired electron and 87% of the atoms' spin on one Ta, its 2 nearest Ta (at first 1.89 Å away) move about 0.3 Å outwards. At a charge of 0, its 2 nearest Ta (at first 1.89 Å away) move about 0.25 Å inwards.", "At a charge of +1, DD-RSH-CAM leaves a force of 0.9 eV/Å, net of any in the perfect cell, on an atom, so that state might gain up to some tenths of an eV by relaxing. With self-interaction taken out, the study in r²SCAN traps an electron 1.02 eV from the conduction-band bottom, at a charge of +1. Methods can differ by half an eV or more on such a carrier, even on one structure.", "No run was made at a negative charge, since the search stops where PBEsol shows no level of the defect's own for more electrons, so such a state isn't ruled out.", "The remaining notes are on the crystal's structure and ground state.", "The crystal's relaxation began in space group P2_1/m with 28 atoms in the primitive cell, and ended within 0.03 Å of the higher symmetry of space group Pnma."]}, "run_times": {"this_property": ["Our DFT code, r²SCAN DFPT permittivity and Born charges with their ground state (28 atoms, 24 k-points, 192-point k-mesh for the field's response in a reduced basis): 5.1 min on 16 vCPUs (AMD EPYC).", "Our DFT code, RPA@r²SCAN dielectric matrix at one q-point with its ground state (28 atoms, 2 k-points, 1,704 empty bands, 150 eV screening cutoff): 71 s on 16 vCPUs (AMD EPYC).", "Our DFT code, DD-RSH-CAM single point (28 atoms, 18 k-points): 95 s on 16 vCPUs (AMD EPYC).", "Our DFT code, DD-RSH-CAM's screened stand-in single point with band energies (28 atoms, 18 k-points, bands at 3 k-points): 2.6 min on 16 vCPUs (AMD EPYC).", "Our DFT code, r²SCAN single point (28 atoms, 24 k-points): 14 s on 4 vCPUs (AMD EPYC).", "Our DFT code, r²SCAN single point (28 atoms, 96 k-points): 12 s on 16 vCPUs (AMD EPYC).", "Our DFT code, HSE06 single point with band energies (28 atoms, 18 k-points, bands at 3 k-points): 1.9 min on 16 vCPUs (AMD EPYC).", "Our DFT code, r²SCAN single point with band energies (28 atoms, 64 k-points, bands at 4 k-points): 12 s on 16 vCPUs (AMD EPYC).", "Our DFT code, r²SCAN DFPT Γ-point phonons, permittivity and Born charges with their ground state (28 atoms, 24 k-points, 192-point k-mesh for the field's response in a reduced basis): 13 min on 16 vCPUs (AMD EPYC).", "pydefect, finite-size charge corrections, 14 runs: 2 to 4 s each on 4 vCPUs, summing to 33 s.", "Its runs, timed or not, include those on the perfect crystal, and the semilocal search for the defect's structures."]}}